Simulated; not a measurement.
{"formula": "CrMnFeGa", "space_group": "I-4m2", "property": "Bader charges", "method": {"name": "r²SCAN, with Bader's analysis of the density", "program": "our DFT code", "known_error": "In our tests on over 100 crystals, our DFT code's and VASP's mean charges of an element differed by 0.01 e in the median, and by about 0.3 e at most, in perchlorates, where our DFT code's match a calculation with all the electrons."}, "notes": ["A Bader charge is not an oxidation state: in a salt it's usually smaller, and in an alloy it also counts how the atoms share the space.", "Our own script averages the atoms' charges, and gives any maximum of the density on a bond between two like atoms of a non-metal or metalloid to those atoms.", "Electrons between the atoms, as in an electride, count as an atom's unless the density has a maximum there.", "The remaining notes are on the crystal's structure and ground state.", "r²SCAN puts the magnetic metals Cr, Fe and Co too low in energy beside many of their compounds, so one that has been made can seem unstable, most of all where that element is among its competing phases.", "r²SCAN can give a metal moments that are too large, or that the real one lacks, and can choose the wrong order."], "values": {"mean_charges_e": {"Cr": 0.45, "Mn": 0.18, "Fe": -0.21, "Ga": -0.42}, "mean_basin_volumes_Å3": {"Cr": 12.0, "Mn": 12.6, "Fe": 13.5, "Ga": 15.0}}, "structure": {"cell": {"a": 3.771, "c": 7.476}, "sites": [["Cr", "2a", 0, 0, 0], ["Mn", "2c", 0, 0.5, 0.25], ["Fe", "2d", 0, 0.5, 0.75], ["Ga", "2b", 0, 0, 0.5]], "relaxed_in": "r²SCAN", "starting_structure": "a calculated one from the Open Quantum Materials Database"}, "ground_state": {"method": "r²SCAN", "program": "our DFT code", "energy_above_hull_meV_per_atom": 87, "magnetic_order": "ferrimagnetic"}, "notes_on_the_results": {"notes": ["The remaining notes are on the crystal's structure and ground state.", "The crystal's relaxation began in space group F-43m with 4 atoms in the primitive cell, and didn't keep that symmetry."]}, "run_times": {"this_property": ["Our DFT code, r²SCAN single point with Bader charges (8 atoms, 800 k-points, spin-polarised): 3.8 min on 4 vCPUs (AMD EPYC)."]}}